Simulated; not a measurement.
{"formula": "Rb2Pt(CN)4", "space_group": "Imma", "property": "point defect", "of": {"defect": "Ba on Rb's site", "site": ["Rb", "4e", 0, 0.25, 0.7221]}, "method": {"name": "r²SCAN supercell at one k-point, searched from several starting structures in PBEsol, corrected for its size, and set against HSE06's band edges", "program": "VASP 6.6.1, with our DFT code for the band edges and the permittivity, and pydefect 0.10.1 for the correction"}, "notes": ["Charges from +1 to −1 were calculated, in a supercell of 66 atoms whose images lie 11.2 Å apart. There, at one mean-value k-point, away from Γ, VASP relaxed eleven defect structures with PBEsol, and then, with r²SCAN, the best at each charge that the defect held. A relaxation stops, often at its first step in the second functional, once it is predicted to gain under 4 meV more in the first or 8 meV in the second, and that gain is counted. One that runs out of steps may have up to 50 meV left. The size correction (after Kumagai and Oba) uses a static permittivity of 4.6 to 5.6 by axis. Of two sites it is on the one that is lowest at a charge of +1, by 0.63 eV in PBEsol. Its other charges were started only there, and on another site its levels may differ.", "Only the nearest neighbours are listed, so longer bonds may be left out. In such a compound of Pt, HSE06's gap may be too wide as well as too narrow, and the levels' depths err with it. The edges' error also passes into the formation energies of charged states, and of those with a shallow or localised carrier.", "The remaining notes are on the crystal's structure and ground state.", "The gap in r²SCAN is typically 20 to 30% too narrow, by our tests.", "With spin–orbit coupling a gap in r²SCAN is usually too narrow, so it needn't be nearer the real one than the gap without."], "caution": "Some of these results are doubtful; see the notes after them.", "structure": {"cell": {"a": 7.435, "b": 11.167, "c": 11.184}, "sites": [["Rb", "4a", 0, 0, 0], ["Rb", "4e", 0, 0.25, 0.7221], ["Pt", "4c", 0.25, 0.25, 0.25], ["C", "8g", 0.25, 0.0727, 0.25], ["C", "8i", 0.2373, 0.25, 0.0733], ["N", "8g", 0.25, 0.5315, 0.25], ["N", "8i", 0.2206, 0.25, 0.9699]], "relaxed_in": "r²SCAN", "starting_structure": "a measured one from the Crystallography Open Database"}, "values": {"host_band_gap_eV": 3.48, "stable_charges": [1, 0], "further_charges_may_be_stable": true, "transition_levels": [{"charges": "+1/0", "above_valence_band_eV": null, "below_conduction_band_eV": null}], "formation_energy_with_fermi_level_at_valence_band_top_eV": {"+1": -2.16, "0": null}, "formation_energy_with_fermi_level_in_mid_gap_eV": -0.42, "growth_for_these_energies": {"chemical_potentials_from_elements_at_0_K_eV": {"Ba": -3.59, "Rb": -1.31}, "in_equilibrium_with": ["elemental C", "elemental Pt", "solid Rb₂CN₂ from the Materials Project", "solid BaCN₂ from our own calculations"]}}, "ground_state": {"method": "r²SCAN", "program": "our DFT code", "energy_above_hull_meV_per_atom": 0, "magnetic_order": "none"}, "notes_on_the_results": {"notes": ["Aligned by the mean electrostatic potential, HSE06's valence-band top lies 0.56 eV below r²SCAN's, and its conduction-band bottom 0.33 eV above r²SCAN's, whose gap is 2.60 eV with the supercell's settings. These values leave out spin–orbit coupling, which narrows the ground state's gap by 0.19 eV. Unless it is said below, a deep level stays put while those edges move, so its depth changes by that edge's shift.", "The level (+1/0) isn't settled: at a charge of 0, no state was found that holds its electron, but with a calculated band mass of 0.65 free-electron masses that would be bound too tightly for a hydrogen-like model. It isn't known whether the defect can turn negative.", "At a charge of +1, it has 8 N at 2.85 to 3.09 Å, where Rb had 8 N at 2.99 to 3.22 Å.", "By these energies the crystal can't form from N₂ at 1000 K and 1 bar (−1.03 eV for N), so the growth that needs the least of that gas is taken, whether or not it is the best.", "At a charge of −1 the extra electrons spread widely from each of the search's usual starting structures that settled in PBEsol, whose conduction band lies too low. So four distorted starting structures were relaxed again at a k-point where that band lies 0.12 eV higher. None gave a settled structure with those electrons localised in the gap. A DX centre isn't ruled out.", "These further numbers aren't settled. With a calculated band mass of 0.65 free-electron masses, a hydrogen-like model would bind the electron at a charge of 0 by roughly 0.35 eV, though it doesn't hold for so tight an orbit.", "These numbers aren't settled, and are only for information. With the Fermi level at the valence-band top, the formation energy came out at 1.07 eV or less at a charge of 0. A bound isn't a run's energy, but that of the next charge with a weakly bound carrier added.", "With the Fermi level less than 2.16 eV above the valence-band top its energy is below zero, so it would form until it had pushed the Fermi level back."], "on_the_method": {"known_error": "Twenty donors' levels were 0.15 eV from measured ones on average, but the seven deeper than 0.1 eV were 0.4 off and the worst 1.4; formation energies were 0.5 eV off for Schottky and Frenkel pairs, nearly all in halides, and a like calculation of neutral oxygen vacancies was 0.8 eV off."}}, "run_times": {"this_property": ["Our DFT code, HSE06 single point with band energies (22 atoms, 3×3×3 k-mesh, bands at 1 k-point): 1.8 min on 16 vCPUs (AMD EPYC).", "Our DFT code, r²SCAN single point with band energies (22 atoms, 45 k-points, bands at 4 k-points): 14 s on 4 vCPUs (AMD EPYC).", "Our DFT code, r²SCAN DFPT Γ-point phonons, permittivity and Born charges with their ground state (22 atoms, 32 k-points, further k-points of its own for the field's response): 7 s on one H100 GPU.", "pydefect, finite-size charge corrections, 10 runs: 2 to 3 s each on 4 vCPUs (AMD EPYC), summing to 21 s.", "Its runs, timed or not, include those on the perfect crystal, and any on an element, but not those behind its hull of competing phases."]}}